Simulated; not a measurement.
{"formula": "Sr3TiVO7", "space_group": "I4mm", "property": "spontaneous polarisation and its reversal", "method": {"name": "r²SCAN+U (U = 1.4 eV on Ti and 1 eV on V), with a search for a non-polar structure from which the Berry phase could be followed, at 0 K", "program": "The DFT code, with our own scripts for that search", "known_error": "The search can miss a real ferroelectric, as in our tests it did NaNO₂, which reverses by turning its groups."}, "notes": ["The remaining notes are on the crystal's structure and ground state.", "r²SCAN+U can choose the wrong magnetic order, or give one to a crystal that really has none.", "A U can give moments to a compound with one d electron that really has none, as it does the metal SrVO₃, and VO₂, whose ions really pair."], "caution": "The crystal's structure or ground state is in some doubt; see the notes after the results.", "structure": {"cell": {"a": 3.911, "c": 20.034}, "sites": [["Sr", "2a", 0, 0, 0], ["Sr", "2a", 0, 0, 0.1766], ["Sr", "2a", 0, 0, 0.365], ["Ti", "2a", 0, 0, 0.7778], ["V", "2a", 0, 0, 0.5828], ["O", "2a", 0, 0, 0.4893], ["O", "2a", 0, 0, 0.6779], ["O", "2a", 0, 0, 0.8747], ["O", "4b", 0, 0.5, 0.0844], ["O", "4b", 0, 0.5, 0.276]], "relaxed_in": "r²SCAN+U (U = 1.4 eV on Ti and 1 eV on V)", "starting_structure": "a calculated one, made by putting other elements into a structure from the Materials Project or the Crystallography Open Database and relaxing it with the learned potential PET-OMat"}, "values": {"spontaneous_polarisation_μC_per_cm2": null, "switching_barrier_upper_bound_meV_per_atom": null, "polar_well_depth_upper_bound_meV_per_atom": null, "ideal_switching_field_upper_bound_MV_per_cm": null}, "ground_state": {"method": "r²SCAN+U", "program": "dft", "energy_above_hull_meV_per_atom": 4, "magnetic_order": "antiferromagnetic", "kind_of_order_is_decided_in_this_method": false}, "notes_on_the_results": {"notes": ["No polarisation is given. It would be the change from a non-polar structure that lies halfway between the crystal and a copy with its whole polarisation reversed. No such structure was found in the crystal's own cell that the atoms could reach by moving directly, without colliding. A non-polar structure that leads to no such copy may still lie nearby. Each atom is taken straight to a nearby place of its kind in the reversed copy, so routes on which a group turns far, and most on which layers slide, aren't tried. Nor are those in which spins turn over, or electrons hop between atoms.", "The remaining notes are on the crystal's structure and ground state.", "The magnetic order is undecided, since a last start reached a state below the one that is given, and no other orders were tried there.", "Relaxed from bonds that are long and short in turn from ion to ion, which the starting structure's symmetry forbids, the crystal reaches a state with parallel spins that lies 23 meV per V below the state that is given, with a gap of about 0.6 eV. That shifts atoms by up to 0.06 Å, and the gain includes any tilts or other moves that come with it. So it would distort, and the values are the undistorted crystal's."]}}